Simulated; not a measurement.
{"reaction": "Cu(allyl)2 → Cu(allyl) + allyl", "what": "Loss of allyl from bis(allyl)copper as a radical, in the gas", "ligands": {"allyl": "allyl"}, "about": "Each species is calculated as one uncharged molecule in vacuum, in its lowest form found, whatever its form in a real solid, liquid or vapour. Molecules are chosen to fill series, and some have never been made.", "series": ["Loss of allyl from M(allyl)2 as a radical, in the gas", "Loss of X from CuX2 as a radical, in the gas"], "method": {"program": "The DFT code, in Gaussian basis sets, with all electrons and scalar relativity (X2C).", "structures": "Shapes, conformers and spins were searched with the learned potential OrbMol-v2. The lowest few of each spin were then relaxed in PBE0-D3(BJ), which also gave the harmonic vibrations. That used x2c-TZVPPall on C and H, and the energies' basis on other atoms.", "energies": "Single points on those structures, each with a search for lower electronic states, in x2c-TZVPPall (quadruple zeta from K on) with added diffuse functions, and with no counterpoise correction. Open shells are unrestricted, and so is a singlet where that lowers it. Each species has the spin that is lowest in ωB97M-V, which is the main method. ωB97M(2) is a double hybrid. Its second-order term can fail badly for a partly filled d shell, above all in the first row.", "CCSD(T)": "On restricted Hartree–Fock orbitals, in x2c-TZVPPall, plus MP2's change on going to x2c-QZVPPall with added diffuse functions. Hf to Hg instead have cc-pwCVTZ-PP and cc-pwCVQZ-PP, with core potentials. The valence is correlated, with any shells just under it, and the rest is frozen. It isn't extrapolated to a complete basis. Where CCSD(T)'s reference wasn't Hartree–Fock's lowest determinant, both runs of MP2 kept that reference, by maximum overlap. ", "thermal_terms": "An ideal gas at 1 bar, of rigid rotors with PBE0-D3(BJ)'s unscaled harmonic vibrations. The entropy of modes under about 100 cm⁻¹ is damped by Grimme's formula. Only one conformer counts, so entropies and free energies of floppy molecules are rough. All the methods share these terms, and the spin–orbit shift.", "charges_and_bond_orders": "Intrinsic charges and spin populations come from the DFT code's own form of intrinsic atomic orbitals, and bond orders are Wiberg–Mayer indices in similar orbitals.", "spin_orbit_coupling": "Only degenerate radicals' first-order lowering is counted, from their PBE0 orbitals, or for a free atom from the DFT code's built-in PBE atom."}, "check_against_measurements": "This reaction counts as unchecked, as the check had too few cases like it. On 30 measured transition metals' bond enthalpies (nearly all to F, Cl or methyl, and none of them to Zr or Hf), ωB97M-V is off by a mean of 18 kJ/mol (4.8%), and passes the marks that were set beforehand.", "check_of_the_search": "Of 139 random reactions that were searched again, with 2.5 times the effort and other random starts, 0 of 263 species and 2 of 32 saddles came out over 4 kJ/mol lower. The largest fall in a barrier was 41 kJ/mol (13%). The reaction enthalpies moved by a mean of 0.1 kJ/mol (0.04%). That leaves out 1 whose repeat hadn't ended.", "doubts": ["Some of these results are doubtful; see the notes after them."], "products_less_reactants": {"enthalpy_at_298_K_kJ_per_mol": {"ωB97M-V": 135.8, "PBE0-D3(BJ)": 144.2, "r²SCAN-D4": 174.3, "ωB97M(2)": 169.5, "CCSD(T)": 153.9}, "agreement": "The 5 values agree on its sign. They span 38 kJ/mol, or 28% of ωB97M-V's.", "its_parts_kJ_per_mol": {"ωB97M-V electronic energy": 141.5, "spin–orbit shift": 0.0, "PBE0-D3(BJ) zero-point energy": -6.2, "heating to 298 K": 0.6}, "PBE0-D3(BJ)_entropy_at_298_K_J_per_mol_K": 165, "ωB97M-V_Gibbs_energy_at_1_bar_kJ_per_mol": {"298 K": 87, "500 K": 52, "700 K": 17}, "D3(BJ)_dispersion's_part_of_PBE0's_value_kJ_per_mol": 11.2}, "the_broken_bond_in_PBE0-D3(BJ)": {"ligand": "allyl", "binds": "by 3 of its 3 possible donor atoms", "distances_Å": {"Cu–C": [2.025, 2.026, 2.361]}, "sum_of_those_bonds'_orders": 0.7, "ligand's_intrinsic_charge_e": -0.49, "ligand's_Bader_charge_e": -0.3, "electronic_energy_to_part_the_unrelaxed_fragments_kJ_per_mol": 232, "their_relaxation_afterwards_kJ_per_mol": {"the rest": -65, "the ligand": -17}}, "ceilings_on_the_rate": {"method": "A rough ceiling, as no path was searched: the equilibrium constant, times the rate at which the two products would rejoin if every collision of hard spheres 5 Å across did so, and at most kT/h. A barrier to rejoining, a change of spin or the need to line up makes the real rate lower, perhaps by powers of ten. It's the forward rate alone, in the high-pressure limit, so a small molecule at a reactor's pressure can be far slower, and a surface far faster. The rates aren't checked against measurements, and an error of 10 kJ/mol changes one 8-fold at 300 °C. The methods share their entropies, whose error can be tenfold too, and isn't in the spread.", "200 °C": {"log10_of_the_rate_per_s": {"ωB97M-V": 3.6, "PBE0-D3(BJ)": 2.7, "r²SCAN-D4": -0.6, "ωB97M(2)": -0.1, "CCSD(T)": 1.7}, "spread_across_methods_in_powers_of_ten": 4.2, "in_ωB97M-V": {"set_by": "the products' parting", "ΔH_kJ_per_mol": 133, "log10_of_the_prefactor_of_exp(−ΔH/RT)_per_s": 18.4}}, "300 °C": {"log10_of_the_rate_per_s": {"ωB97M-V": 6.3, "PBE0-D3(BJ)": 5.5, "r²SCAN-D4": 2.7, "ωB97M(2)": 3.2, "CCSD(T)": 4.6}, "spread_across_methods_in_powers_of_ten": 3.5, "in_ωB97M-V": {"set_by": "the products' parting", "ΔH_kJ_per_mol": 132, "log10_of_the_prefactor_of_exp(−ΔH/RT)_per_s": 18.3}}, "400 °C": {"log10_of_the_rate_per_s": {"ωB97M-V": 8.1, "PBE0-D3(BJ)": 7.4, "r²SCAN-D4": 5.1, "ωB97M(2)": 5.5, "CCSD(T)": 6.7}, "spread_across_methods_in_powers_of_ten": 3.0, "in_ωB97M-V": {"set_by": "the products' parting", "ΔH_kJ_per_mol": 130, "log10_of_the_prefactor_of_exp(−ΔH/RT)_per_s": 18.2}}}, "species": [{"species": "Cu(allyl)2", "name": "bis(allyl)copper", "formula": "C6H10Cu", "spin": "doublet", "⟨S²⟩_in_ωB97M-V": 0.778, "starts_relaxed": {"by the learned potential": 32, "by DFT, until clearly higher": 1}, "in_PBE0-D3(BJ)": {"bonds_to_the_centre": [{"ligand": "allyl", "count": 1, "binds": "by 3 of its 3 possible donor atoms", "distances_Å": {"Cu–C": [2.025, 2.026, 2.361]}, "sum_of_those_bonds'_orders": 0.7, "ligand's_intrinsic_charge_e": -0.49}, {"ligand": "allyl", "count": 1, "binds": "by 3 of its 3 possible donor atoms", "distances_Å": {"Cu–C": [2.017, 2.045, 2.294]}, "sum_of_those_bonds'_orders": 0.69, "ligand's_intrinsic_charge_e": -0.5}], "angles_degrees": {"allyl–Cu–allyl": [164]}, "centre's_charge_e": {"intrinsic": 0.99, "Bader": 0.61}, "centre's_intrinsic_spin_population": 0.18, "dipole_moment_D": 0.44, "highest_filled_level_eV": -4.68, "orbital_gap_eV": 2.59, "zero_point_energy_kJ_per_mol": 361.5, "entropy_at_298_K_J_per_mol_K": 406, "strongest_harmonic_infrared_bands_[cm⁻¹,km/mol]": [[847, 33], [1017, 46], [1233, 27], [1253, 35], [1537, 114]], "atoms_Å": "Cu 0.000 0.000 0.000; C 0.904 0.904 1.572; C 0.428 -0.377 1.943; C 0.937 -1.585 1.478; H 0.444 1.782 2.006; H 1.934 1.023 1.254; H -0.484 -0.420 2.534; H 0.450 -2.518 1.720; H 1.899 -1.634 0.979; C -0.277 0.975 -1.776; C -0.638 -0.388 -1.873; C -1.695 -0.984 -1.191; H -1.030 1.717 -1.533; H 0.577 1.337 -2.332; H 0.048 -1.051 -2.396; H -1.840 -2.054 -1.229; H -2.490 -0.387 -0.756"}}, {"species": "Cu(allyl)", "name": "(allyl)copper", "formula": "C3H5Cu", "spin": "singlet", "spins_tried": ["singlet", "triplet"], "starts_relaxed": {"by the learned potential": 38, "by DFT, until clearly higher": 3}, "in_PBE0-D3(BJ)": {"bonds_to_the_centre": [{"ligand": "allyl", "count": 1, "binds": "by 1 of its 3 possible donor atoms", "distances_Å": {"Cu–C": [1.901, 2.783, 3.721]}, "sum_of_those_bonds'_orders": 0.97, "relaxed_force_constant_N_per_m": 189, "ligand's_intrinsic_charge_e": -0.33}], "centre's_charge_e": {"intrinsic": 0.33, "Bader": 0.24}, "dipole_moment_D": 2.16, "highest_filled_level_eV": -5.78, "orbital_gap_eV": 3.81, "zero_point_energy_kJ_per_mol": 181.5, "entropy_at_298_K_J_per_mol_K": 314, "strongest_harmonic_infrared_bands_[cm⁻¹,km/mol]": [[678, 28], [903, 52], [1031, 40], [1683, 22], [3144, 24]], "atoms_Å": "Cu 0.000 0.000 0.000; C -0.361 -1.843 0.295; C 0.607 -2.683 -0.422; C 0.372 -3.364 -1.545; H -0.291 -1.947 1.381; H -1.391 -2.004 -0.030; H 1.599 -2.751 0.018; H -0.597 -3.334 -2.033; H 1.140 -3.970 -2.008"}}, {"species": "allyl", "name": "allyl radical", "formula": "C3H5", "smiles": "[CH2]C=C", "spin": "doublet", "⟨S²⟩_in_ωB97M-V": 0.783}], "notes_on_the_results": {"doubts": ["CCSD(T) is unsure for Cu(allyl)2, whose T1 diagnostic is 0.065.", "The DFT code warned of allyl in CCSD(T) (reference not lowest), so that method's value is less sure."]}, "run_times": ["search over shapes, conformers and spins, with the learned potential OrbMol-v2, 3 runs (8 to 17 atoms): 24 to 91 s each on 4 vCPUs (AMD EPYC).", "PBE0-D3(BJ) relaxations and vibrations, in the DFT code (17 atoms): 342 s on 8 vCPUs (AMD EPYC).", "single points in four functionals, with PBE0's charges and bond orders, in the DFT code (17 atoms): 125 s on 8 vCPUs (Intel Xeon).", "PBE0-D3(BJ) relaxations and vibrations, in the DFT code, 2 runs (8 to 9 atoms): 36 to 153 s each on 4 vCPUs (AMD EPYC).", "single points in four functionals, with PBE0's charges and bond orders, in the DFT code, 2 runs (8 to 9 atoms): 14 to 185 s each on 4 vCPUs (AMD EPYC).", "CCSD(T) in a triple-zeta basis, and MP2 in a quadruple-zeta one, in the DFT code, in which at least one calculation stopped for want of memory (17 atoms): 216 s on 16 vCPUs (AMD EPYC).", "CCSD(T) in a triple-zeta basis, and MP2 in a quadruple-zeta one, in the DFT code (17 atoms): 1,255 s on 32 vCPUs (AMD EPYC).", "CCSD(T) in a triple-zeta basis, and MP2 in a quadruple-zeta one, in the DFT code, 3 runs (8 to 9 atoms): 27 to 53 s each on 8 vCPUs (AMD EPYC).", "PBE0-D3(BJ) single points of the two unrelaxed fragments, in the DFT code (9 atoms): 21 s on 4 vCPUs (AMD EPYC)."]}